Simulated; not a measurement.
{"formula": "CdGa4P4S", "space_group": "R3m", "property": "point defect", "of": {"defect": "P vacancy", "site": ["P", "3a", 0, 0, 0.0516]}, "method": {"name": "DD-RSH-CAM supercell at one k-point, with the atoms held where r²SCAN left them after a search in PBEsol, and corrected for its size", "program": "VASP 6.6.1, with our DFT code for the band gap and the permittivities, and pydefect 0.10.1 for the correction", "known_error": "Seven anion vacancies' levels were 0.2 eV from measured ones on average."}, "notes": ["Only the nearest neighbours are listed, so longer bonds may be left out.", "The remaining notes are on the crystal's structure and ground state.", "The gap in r²SCAN is typically 20 to 30% too narrow, by our tests."], "caution": "Some of these results are doubtful; see the notes after them.", "values": {"host_band_gap_eV": 2.51, "stable_charges": [3, 1, 0, -1], "further_charges_may_be_stable": true, "transition_levels": [{"charges": "+3/+1", "above_valence_band_eV": 0.34, "below_conduction_band_eV": 2.17}, {"charges": "+1/0", "above_valence_band_eV": 1.46, "below_conduction_band_eV": 1.05}, {"charges": "0/-1", "above_valence_band_eV": 1.53, "below_conduction_band_eV": 0.98}]}, "structure": {"cell": {"a": 3.885, "c": 48.454}, "sites": [["Cd", "3a", 0, 0, 0], ["Ga", "3a", 0, 0, 0.1969], ["Ga", "3a", 0, 0, 0.4007], ["Ga", "3a", 0, 0, 0.5947], ["Ga", "3a", 0, 0, 0.7988], ["P", "3a", 0, 0, 0.0516], ["P", "3a", 0, 0, 0.2459], ["P", "3a", 0, 0, 0.4497], ["P", "3a", 0, 0, 0.8478], ["S", "3a", 0, 0, 0.6421]], "relaxed_in": "r²SCAN", "starting_structure": "a calculated one, made by putting other elements into a structure from the Materials Project or the Crystallography Open Database and relaxing it with the learned potential PET-OMat"}, "ground_state": {"method": "r²SCAN", "program": "our DFT code", "energy_above_hull_meV_per_atom": 21, "magnetic_order": "none"}, "notes_on_the_results": {"notes": ["Charges from +3 to −3 were calculated, in a supercell of 70 atoms whose images lie 10.3 Å apart. There, at one mean-value k-point, away from Γ, VASP relaxed 21 defect structures with PBEsol, and then, with r²SCAN, the best at each charge that the defect held. A relaxation stops, often at its first step in the second functional, once it is predicted to gain under 4 meV more in the first or 8 meV in the second, and that gain is counted. One that runs out of steps may have up to 50 meV left. The size correction (after Kumagai and Oba) uses a static permittivity of 11.1 to 11.2 by axis. Of three sites it is on the one that is lowest at a charge of +3, by 0.84 and 0.98 eV in PBEsol. Its other charges were started only there, and on another site its levels may differ. Of the four sites that P has, only three were calculated.", "VASP then ran DD-RSH-CAM on seven of the defect's structures and on the perfect cell, with the atoms held. Those are the states that were stable in r²SCAN or might become so, and the hybrid hasn't tested any other charge. The valence-band top is the perfect cell's highest level, moved by r²SCAN's step from its k-point to the true top, and the gap of 2.5 eV is DD-RSH-CAM's by our DFT code. DD-RSH-CAM's share of exact exchange falls from 100% at short range to 12% at long range, which is the inverse of the crystal's electronic permittivity, and is half way between at 0.4 Å.", "As the Fermi level rises through the gap, the defect's charge seems to go from +3 to +1, then 0, then −1. (+3/+1) lies 0.34 eV above the valence-band top and 2.17 eV below the conduction-band bottom. It takes more than one electron at once (negative U), and there the charge +2 lies 0.31 eV higher. (+1/0) lies 1.46 eV above the valence-band top and 1.05 eV below the conduction-band bottom. (0/−1) lies 1.53 eV above the valence-band top and 0.98 eV below the conduction-band bottom.", "Counting from the valence-band top, the study from r²SCAN's energies, in HSE06's gap of 2.4 eV, has (+3/+1) at 0.20 eV; (+1/0) at 1.16 eV; (0/−1) at 1.36 eV; (−1/−2) at 2.22 eV. That puts (+3/+1) 2.16 eV, (+1/0) 1.20 eV, (0/−1) 1.00 eV and (−1/−2) 0.14 eV below HSE06's conduction-band bottom.", "At a charge of +3, its 3 nearest Ga (at first 2.37 Å away) move about 0.55 Å outwards, and its nearest Cd (at first 2.50 Å away) moves about 0.85 Å outwards. At a charge of +1, its 3 nearest Ga (at first 2.37 Å away) move by up to 0.3 Å outwards, and its nearest Cd (at first 2.50 Å away) moves about 0.9 Å inwards. At a charge of 0, with one unpaired electron and 48% of the atoms' spin on two Ga, one Cd atom nearby moves 1.3 Å towards the site, and then has 3 Ga at 2.86 to 3.26 Å and 3 S at 3.03 to 3.15 Å. At a charge of −1, one Cd atom nearby moves 1.0 Å towards the site, and then has 1 Ga at 2.72 Å and 3 S at 2.75 to 3.09 Å.", "The study in r²SCAN has these doubts, which the hybrid hasn't tested. With the Fermi level at the valence-band top, S on P's site and a distant vacancy of S together cost 1.1 eV less, so there this vacancy may turn into such a pair. A separate search, for the crystal's doping limits, found this defect lower, with a formation energy at the valence-band top of 5.62 eV at a charge of −2 and 6.99 eV at −3, though perhaps on another site. So a stable charge or a level may be missing or wrong here.", "The charge 0 is stable by only 0.04 eV, which is within this method's error, so it may not be stable at all."]}, "run_times": {"this_property": ["Our DFT code, r²SCAN DFPT permittivity and Born charges with their ground state (10 atoms, 100 k-points, 675-point k-mesh for the density and further k-points of its own for the field's response): 45 s on 16 vCPUs (AMD EPYC).", "Our DFT code, RPA@r²SCAN dielectric matrix at one q-point with its ground state (10 atoms, 4 k-points, 881 empty bands, 150 eV screening cutoff): 15 s on 16 vCPUs (Intel Xeon).", "Our DFT code, DD-RSH-CAM single point (10 atoms, 49 k-points): 33 s on 16 vCPUs (Intel Xeon).", "Our DFT code, DD-RSH-CAM's screened stand-in single point with band energies (10 atoms, 49 k-points, bands at 1 k-point): 45 s on 16 vCPUs (AMD EPYC).", "Our DFT code, r²SCAN single point (10 atoms, 49 k-points): 6 s on 4 vCPUs (Intel Xeon Platinum 8375C).", "Our DFT code, HSE06 single point with band energies (10 atoms, 49 k-points, bands at 1 k-point): 39 s on 16 vCPUs (AMD EPYC).", "Our DFT code, r²SCAN single point with band energies (10 atoms, 121 k-points, bands at 4 k-points): 23 s on 4 vCPUs (Intel Xeon Platinum 8259CL).", "Our DFT code, r²SCAN DFPT Γ-point phonons, permittivity and Born charges with their ground state (10 atoms, 100 k-points, 675-point k-mesh for the density and further k-points of its own for the field's response): 76 s on 16 vCPUs (Intel Xeon).", "pydefect, finite-size charge corrections, 30 runs: 2 to 3 s each on 4 vCPUs (AMD EPYC), summing to 78 s.", "Its runs, timed or not, include those on the perfect crystal, and the semilocal search for the defect's structures."]}}